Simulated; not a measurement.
{"material": "Y₅Si₃ on 3C-SiC(110)", "family": "contacts to silicon carbide", "design": {"semiconductor": "3C-SiC", "face": "(110)", "contact": "Y5Si3"}, "name": "Y₅Si₃ on 3C-SiC(110)", "semiconductor": "3C-SiC", "semiconductor_face": "(110)", "contact": "Y5Si3", "contact_structure": "Mn₅Si₃ type", "contact_space_group": "P6_3/mcm", "spin": "none, so any magnetic order is left out", "terminating_element": null, "segregated_element": null, "method": "Periodic cells of alternating semiconductor and contact, each with two interfaces and its own orientation of the contact, which takes the strain. The learned potential PET-MAD chose each cell's endings and arrangement. Our DFT code then relaxed all but the semiconductor's middle in r²SCAN (PAW, 480 eV). A barrier joins r²SCAN's Fermi level to the bulk's HSE06 band edges through the electrostatic potential in that middle, with spin–orbit coupling in the valence edge. It and the interface energy are means of the cell's two interfaces. The interface energy is against the bulk semiconductor and the strained contact, whose strain energy is the learned potential's, at the chemical potentials given, which are in the middle of any range that is left free, and against the pure element for any added atoms. That with no reservoir has each cell at the potentials that favour it least, of those that the two crystals allow. A relaxation has settled once its forces are under 0.12 eV/Å and the next step promises under 0.03 eV, or once they are under 0.35 eV/Å and two steps have gained under 0.03 eV.", "check_against_measurements": {"summary": "This method failed its comparison with measurements on such contacts. Against 8 published barriers of cleanly laid or reacted contacts on bare 6H-SiC, it was 0.39 eV off (root mean square), and 0.18 eV too high on average. Seven more, on oxygen-covered 3C-SiC, were 0.71 eV too low. Over all 15, the difference between two contacts was 0.51 eV off, which is worse than the 0.41 eV of predicting none, and had the right sign in only 12 of 23 pairs that differ by 0.2 eV or more. Most compounds, and interface energies, are unchecked. The calculated gaps are 0.11 to 0.14 eV under the measured ones in Hara's thesis (Kyoto University). So these values are this method's, and aren't known to be a real contact's.", "properties": {}}, "notes": ["with one cell, the barrier is that of the arrangement found, and another search could give a different one", "every interface is clean and at 0 K; the search lets the outer 3 to 4 Å of each crystal mix, which for a reactive metal can take up most or all of the contact, as that may be only 11 Å thick", "the search is short and can miss the lowest arrangement, and the barriers have no image lowering or band bending", "the k-mesh is shifted to leave out the zone's centre, so states at a band's very edge aren't sampled; a negative barrier means that the Fermi level lies in the band, and its size is rough", "VASP supplied the band edges' small steps from the k-mesh to the true extrema, and the spin–orbit shift"], "electron_barrier_eV": 0.4, "hole_barrier_eV": 1.82, "hse06_band_gap_eV": 2.22, "interface_energy_J_per_m2": 1.83, "interface_energy_with_no_reservoir_J_per_m2": 1.83, "values_are": "means over the cells", "cells_without_a_result": 0, "barrier_standard_error_eV": 0.27, "barrier_standard_error_is": "from the 0.27 eV by which such a contact's cells usually scatter", "chemical_potentials_against_the_elements_eV": {"Si": -0.36, "C": -0.36, "Y": -1.08}, "cells": [{"contact_face": "(10-10)", "contact_strains_percent": [3.0, -3.8], "area_angstrom2": 53.6, "formula": "C56Si68Y20", "electron_barrier_eV": 0.4, "hole_barrier_eV": 1.82, "interface_energy_J_per_m2": 1.83, "k_mesh": [4, 4, 1], "largest_force_eV_per_angstrom": 0.055, "relaxation_settled": true, "thickest_mixed_layer_angstrom": 0.0, "contact_atoms": 32, "contact_atoms_over_3.6_angstrom_from_the_semiconductors": 20, "structure_from_the_learned_potential": {"lattice_angstrom": [[6.157, 0.0, 0.0], [0.0, 8.707, 0.0], [-1.545, -2.176, 36.214]], "species": ["Y", "Y", "Si", "Si", "Y", "Y", "Y", "Y", "Si", "Si", "C", "C", "C", "C", "Si", "Si", "Si", "Si", "Si", "Si", "C", "C", "Si", "C", "C", "Si", "Si", "C", "Si", "C", "Si", "C", "Si", "C", "Si", "C", "Si", "C", "Si", "C", "Si", "C", "Si", "C", "Si", "C", "Si", "C", "Si", "C", "Si", "C", "Si", "C", "Si", "C", "Si", "C", "Si", "C", "Si", "C", "Si", "C", "Si", "C", "Si", "C", "Si", "C", "Si", "C", "Si", "C", "Si", "C", "Si", "C", "Si", "C", "Si", "C", "Si", "C", "Si", "C", "Si", "C", "Si", "C", "Si", "Si", "Si", "C", "Si", "C", "C", "C", "Si", "Si", "C", "C", "Si", "Si", "C", "C", "Si", "C", "C", "C", "C", "Si", "Si", "Si", "Si", "Si", "Si", "Si", "C", "C", "C", "C", "Si", "Si", "Y", "Y", "Y", "Y", "Si", "Si", "Y", "Y", "Y", "Y", "Y", "Y", "Si", "Si", "Si", "Si", "Y", "Y", "Y", "Y"], "cartesian_positions_angstrom": [[0.0, 1.982, -12.951], [3.08, 6.346, -12.942], [3.08, 0.789, -12.912], [0.003, 7.465, -12.858], [3.077, 2.965, -10.891], [6.16, 5.299, -10.7], [1.553, 8.555, -10.46], [4.607, 8.553, -10.459], [3.077, 5.812, -10.268], [0.001, 2.39, -10.24], [-0.0, 7.51, -8.62], [6.156, 3.313, -8.48], [3.079, 7.749, -8.449], [3.077, 3.274, -8.439], [1.636, 6.553, -8.379], [4.523, 6.55, -8.38], [1.572, 2.252, -8.37], [4.583, 2.253, -8.372], [-0.001, 8.648, -7.002], [-0.0, 4.386, -6.962], [4.645, 1.059, -6.932], [1.512, 1.058, -6.933], [3.078, 4.331, -6.938], [1.556, 5.434, -6.908], [4.601, 5.434, -6.907], [3.079, 0.031, -6.913], [4.614, 6.536, -5.371], [3.078, 3.252, -5.392], [4.63, 2.176, -5.383], [3.079, 7.628, -5.386], [1.544, 6.537, -5.371], [6.157, 3.278, -5.414], [1.527, 2.175, -5.383], [6.157, 7.615, -5.416], [0.0, 0.0, -3.848], [4.618, 5.442, -3.848], [0.0, 4.354, -3.848], [4.618, 1.088, -3.848], [3.079, 0.0, -3.848], [1.539, 5.442, -3.848], [3.079, 4.354, -3.848], [1.539, 1.088, -3.848], [1.539, 2.177, -2.309], [0.0, 7.619, -2.309], [1.539, 6.531, -2.309], [0.0, 3.265, -2.309], [4.618, 2.177, -2.309], [3.079, 7.619, -2.309], [4.618, 6.531, -2.309], [3.079, 3.265, -2.309], [3.079, 4.354, -0.77], [1.539, 1.088, -0.77], [3.079, 0.0, -0.77], [1.539, 5.442, -0.77], [6.157, 4.354, -0.77], [4.618, 1.088, -0.77], [6.157, 0.0, -0.77], [4.618, 5.442, -0.77], [4.618, 6.531, 0.77], [3.079, 3.265, 0.77], [4.618, 2.177, 0.77], [3.079, 7.619, 0.77], [1.539, 6.531, 0.77], [0.0, 3.265, 0.77], [1.539, 2.177, 0.77], [0.0, 7.619, 0.77], [0.0, 0.0, 2.309], [4.618, 5.442, 2.309], [0.0, 4.354, 2.309], [4.618, 1.088, 2.309], [3.079, 0.0, 2.309], [1.539, 5.442, 2.309], [3.079, 4.354, 2.309], [1.539, 1.088, 2.309], [1.539, 2.177, 3.848], [0.0, 7.619, 3.848], [1.539, 6.531, 3.848], [0.0, 3.265, 3.848], [4.618, 2.177, 3.848], [3.079, 7.619, 3.848], [4.618, 6.531, 3.848], [3.079, 3.265, 3.848], [3.08, 4.354, 5.387], [1.54, 1.089, 5.388], [3.078, -0.001, 5.386], [1.539, 5.439, 5.39], [-0.002, 4.352, 5.388], [4.618, 1.087, 5.397], [0.0, -0.001, 5.385], [4.618, 5.443, 5.395], [1.54, 2.181, 6.92], [1.54, 6.519, 6.93], [4.618, 6.532, 6.934], [3.076, 7.615, 6.928], [4.617, 2.173, 6.941], [0.002, 7.615, 6.926], [6.152, 3.263, 6.932], [3.083, 3.264, 6.93], [3.071, 0.003, 8.45], [0.007, 0.001, 8.45], [1.538, 1.096, 8.46], [1.539, 5.423, 8.475], [6.144, 4.35, 8.466], [3.093, 4.349, 8.466], [4.618, 5.454, 8.498], [4.619, 1.078, 8.501], [1.54, 2.204, 9.99], [3.061, 7.609, 9.987], [0.016, 7.608, 9.988], [6.129, 3.23, 10.012], [3.106, 3.232, 10.012], [1.539, 6.505, 10.021], [4.617, 6.56, 10.046], [4.617, 2.113, 10.086], [3.043, 4.424, 11.453], [0.033, 4.422, 11.453], [0.098, 0.017, 11.461], [2.984, 0.017, 11.462], [1.538, 5.448, 11.521], [1.541, 1.214, 11.527], [4.617, 5.482, 11.56], [4.62, 0.974, 11.702], [4.619, 4.557, 13.324], [1.541, 7.982, 13.354], [3.064, 2.02, 13.537], [0.012, 2.022, 13.539], [4.614, 7.478, 13.776], [1.537, 5.14, 13.969], [4.617, 0.93, 15.934], [1.539, 2.967, 15.987], [1.539, 8.518, 16.022], [4.617, 4.157, 16.035], [4.618, 7.394, 17.798], [1.536, 5.223, 17.838], [3.084, 1.958, 18.394], [-0.004, 1.956, 18.396], [1.541, 7.982, 18.84], [4.616, 4.64, 18.847], [4.617, 0.287, 20.448], [1.538, 3.627, 20.455], [-0.005, 6.311, 20.9], [3.081, 6.313, 20.902], [4.614, 3.045, 21.498], [1.535, 0.868, 21.463]]}, "structure_relaxed_in_r2scan": {"lattice_angstrom": [[6.157, 0.0, 0.0], [0.0, 8.707, 0.0], [-1.54, -2.186, 36.176]], "species": ["Y", "Y", "Si", "Si", "Y", "Y", "Y", "Y", "Si", "Si", "C", "C", "C", "C", "Si", "Si", "Si", "Si", "Si", "Si", "C", "C", "Si", "C", "C", "Si", "Si", "C", "Si", "C", "Si", "C", "Si", "C", "Si", "C", "Si", "C", "Si", "C", "Si", "C", "Si", "C", "Si", "C", "Si", "C", "Si", "C", "Si", "C", "Si", "C", "Si", "C", "Si", "C", "Si", "C", "Si", "C", "Si", "C", "Si", "C", "Si", "C", "Si", "C", "Si", "C", "Si", "C", "Si", "C", "Si", "C", "Si", "C", "Si", "C", "Si", "C", "Si", "C", "Si", "C", "Si", "C", "Si", "Si", "Si", "C", "Si", "C", "C", "C", "Si", "Si", "C", "C", "Si", "Si", "C", "C", "Si", "C", "C", "C", "C", "Si", "Si", "Si", "Si", "Si", "Si", "Si", "C", "C", "C", "C", "Si", "Si", "Y", "Y", "Y", "Y", "Si", "Si", "Y", "Y", "Y", "Y", "Y", "Y", "Si", "Si", "Si", "Si", "Y", "Y", "Y", "Y"], "cartesian_positions_angstrom": [[0.0, 1.996, -12.946], [3.079, 6.32, -12.916], [3.079, 0.78, -12.869], [0.0, 7.506, -12.83], [3.079, 2.996, -10.881], [6.158, 5.274, -10.698], [1.553, 8.578, -10.443], [4.604, 8.578, -10.443], [3.079, 5.792, -10.239], [0.0, 2.354, -10.233], [0.0, 7.5, -8.623], [6.157, 3.33, -8.493], [3.079, 7.748, -8.432], [3.079, 3.282, -8.444], [1.644, 6.537, -8.384], [4.513, 6.537, -8.384], [1.58, 2.231, -8.406], [4.578, 2.231, -8.406], [0.0, 8.652, -6.995], [0.0, 4.38, -6.97], [4.646, 1.067, -6.929], [1.511, 1.067, -6.929], [3.079, 4.331, -6.937], [1.554, 5.433, -6.9], [4.603, 5.433, -6.9], [3.079, 0.042, -6.912], [4.612, 6.537, -5.375], [3.079, 3.251, -5.389], [4.633, 2.177, -5.388], [3.079, 7.632, -5.381], [1.545, 6.537, -5.375], [6.157, 3.282, -5.408], [1.524, 2.177, -5.388], [6.157, 7.613, -5.407], [0.0, 0.0, -3.848], [4.618, 5.442, -3.848], [0.0, 4.354, -3.848], [4.618, 1.088, -3.848], [3.079, 0.0, -3.848], [1.539, 5.442, -3.848], [3.079, 4.354, -3.848], [1.539, 1.088, -3.848], [1.539, 2.177, -2.309], [0.0, 7.619, -2.309], [1.539, 6.531, -2.309], [0.0, 3.265, -2.309], [4.618, 2.177, -2.309], [3.079, 7.619, -2.309], [4.618, 6.531, -2.309], [3.079, 3.265, -2.309], [3.079, 4.354, -0.77], [1.539, 1.088, -0.77], [3.079, 0.0, -0.77], [1.539, 5.442, -0.77], [6.157, 4.354, -0.77], [4.618, 1.088, -0.77], [6.157, 0.0, -0.77], [4.618, 5.442, -0.77], [4.618, 6.531, 0.77], [3.079, 3.265, 0.77], [4.618, 2.177, 0.77], [3.079, 7.619, 0.77], [1.539, 6.531, 0.77], [0.0, 3.265, 0.77], [1.539, 2.177, 0.77], [0.0, 7.619, 0.77], [0.0, 0.0, 2.309], [4.618, 5.442, 2.309], [0.0, 4.354, 2.309], [4.618, 1.088, 2.309], [3.079, 0.0, 2.309], [1.539, 5.442, 2.309], [3.079, 4.354, 2.309], [1.539, 1.088, 2.309], [1.539, 2.177, 3.848], [0.0, 7.619, 3.848], [1.539, 6.531, 3.848], [0.0, 3.265, 3.848], [4.618, 2.177, 3.848], [3.079, 7.619, 3.848], [4.618, 6.531, 3.848], [3.079, 3.265, 3.848], [3.081, 4.353, 5.39], [1.539, 1.091, 5.386], [3.077, -0.001, 5.388], [1.539, 5.44, 5.389], [-0.002, 4.353, 5.39], [4.618, 1.087, 5.396], [0.001, -0.001, 5.387], [4.618, 5.445, 5.394], [1.539, 2.182, 6.924], [1.539, 6.519, 6.933], [4.618, 6.533, 6.939], [3.075, 7.616, 6.927], [4.618, 2.174, 6.943], [0.003, 7.616, 6.927], [6.152, 3.266, 6.933], [3.083, 3.266, 6.933], [3.071, 0.004, 8.455], [0.008, 0.004, 8.455], [1.539, 1.104, 8.459], [1.539, 5.423, 8.475], [6.141, 4.353, 8.473], [3.094, 4.352, 8.473], [4.617, 5.459, 8.496], [4.618, 1.078, 8.494], [1.539, 2.216, 9.994], [3.063, 7.608, 9.983], [0.015, 7.608, 9.982], [6.128, 3.242, 10.014], [3.107, 3.241, 10.014], [1.539, 6.505, 10.023], [4.618, 6.556, 10.057], [4.618, 2.118, 10.082], [3.038, 4.405, 11.492], [0.04, 4.405, 11.492], [0.106, 0.004, 11.468], [2.973, 0.003, 11.468], [1.539, 5.456, 11.529], [1.539, 1.215, 11.515], [4.618, 5.505, 11.579], [4.618, 0.965, 11.709], [4.617, 4.526, 13.319], [1.539, 7.964, 13.324], [3.064, 2.043, 13.528], [0.013, 2.043, 13.528], [4.617, 7.447, 13.782], [1.539, 5.167, 13.968], [4.617, 0.969, 15.916], [1.539, 2.95, 15.955], [1.539, 8.489, 16.001], [4.617, 4.166, 16.032], [4.617, 7.431, 17.769], [1.538, 5.211, 17.811], [3.08, 1.97, 18.384], [-0.003, 1.97, 18.384], [1.538, 8.002, 18.814], [4.617, 4.638, 18.843], [4.617, 0.284, 20.421], [1.538, 3.647, 20.45], [-0.003, 6.323, 20.88], [3.08, 6.324, 20.88], [4.617, 3.076, 21.495], [1.538, 0.856, 21.454]]}}], "run_times": ["structure search with the learned potential PET-MAD (144 atoms): 1,036 s on 16 vCPUs (AMD EPYC).", "r²SCAN relaxation in our DFT code (144 atoms): 220 s on 16 vCPUs (Intel Xeon).", "r²SCAN single point in our DFT code (144 atoms): 379 s on 16 vCPUs (Intel Xeon)."]}